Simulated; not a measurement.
{"formula": "Al2W3O12", "space_group": "Pbcn", "property": "the elastic constants, and the bulk, shear and Young's moduli", "method": {"name": "small strains, starting from the crystal as relaxed in RPBE", "program": "our DFT code", "run_in": "RPBE", "as_run": ["Our DFT code strained the relaxed crystal, in RPBE."], "in_general": "The cell is strained slightly along each independent direction, its atoms are relaxed, and the elastic constants are read from the stresses, in the ground state's own method and magnetic order. The moduli are Hill's means for a dense polycrystal at 0 K. They say how a perfect crystal gives at first, and nothing of when it yields or breaks. Our DFT code, VASP or ABINIT gives the forces and stresses, and our own scripts fit the constants to them. Outside our DFT code they also relax the atoms, and they correct VASP's stress for its cutoff."}, "notes": ["Our DFT code strained the relaxed crystal, in RPBE."], "values": {"bulk_modulus_in_GPa": 69, "shear_modulus_in_GPa": 39, "Young's_modulus_in_GPa": 99}, "structure": {"cell": {"a": 12.991, "b": 9.256, "c": 9.331}, "sites": [["Al", "8d", 0.1177, 0.2502, 0.0316], ["W", "4c", 0, 0.5278, 0.25], ["W", "8d", 0.1442, 0.1089, 0.387], ["O", "8d", 0.0242, 0.186, 0.4397], ["O", "8d", 0.0708, 0.3605, 0.8709], ["O", "8d", 0.0888, 0.4157, 0.1539], ["O", "8d", 0.1399, 0.0824, 0.9144], ["O", "8d", 0.1613, 0.1448, 0.1995], ["O", "8d", 0.2455, 0.1867, 0.4923]], "relaxed_in": "RPBE", "starting_structure": "a calculated one from the Materials Project"}, "notes_on_the_results": {"notes": ["Elastic constants in GPa (atoms relaxed under strains of about 1%, x along a and y in the plane of a and b): C₁₁ = 101, C₁₂ = 33.6, C₁₃ = 38.3, C₂₂ = 140, C₂₃ = 57.8, C₃₃ = 135, C₄₄ = 46.7, C₅₅ = 33.0, C₆₆ = 36.8.", "A polycrystal, by Hill's mean: bulk modulus 69.2 GPa, shear modulus 39.3 GPa, Young's modulus 99.1 GPa, Poisson's ratio 0.26."]}, "run_times": {"this_calculation": ["Our DFT code, RPBE relaxation in a fixed cell for the elastic constants, 7 runs (68 atoms, 24 k-points): from 29 s (3 steps) to 63 s (5 steps) on 16 vCPUs (AMD EPYC), summing to 5.9 min."]}}